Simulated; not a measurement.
{"formula": "SrInSn", "space_group": "P6_3/mmc", "property": "surface energy and work function", "of": {"face": "(1 0 -1 0)", "termination": "half a plane of Sr, with InSn at 1.39 Å beneath it as cut"}, "method": {"name": "r²SCAN on a slab", "program": "dft"}, "notes": ["The cut leaves half of one plane on each side, and a face that ends in a whole plane can have very different values.", "The cut breaks 11.0 Sr–Sn (3.47 to 3.84 Å), 8.8 Sr–In (3.27 Å) and 4.4 In–Sn (2.93 Å) bonds per nm², for the two new faces together.", "The slab is bare and stoichiometric. A learned potential (PET-OMat) chose its cut and starting positions, from which r²SCAN relaxed it.", "The values leave out spin–orbit coupling."], "caution": "Some of these results are doubtful; see the notes after them.", "values": {"surface_energy_J_per_m2": null, "work_function_eV": null}, "structure": {"cell": {"a": 4.815, "c": 18.874}, "sites": [["Sr", "2a", 0, 0, 0], ["Sr", "2b", 0, 0, 0.25], ["In", "4f", "1/3", "2/3", 0.1585], ["Sn", "4f", "1/3", "2/3", 0.6099]], "relaxed_in": "r²SCAN", "starting_structure": "a calculated one from the Open Quantum Materials Database", "slab": {"atoms": 36, "thickness_A": 12.5, "surface_cell": {"a": 4.81, "b": 18.87, "gamma": 90.0}}}, "ground_state": {"method": "r²SCAN", "program": "dft", "energy_above_hull_meV_per_atom": 0, "magnetic_order": "none"}, "notes_on_the_results": {"notes": ["More than 3.5 Å below the face, neighbouring atoms move 0.5 Å against each other as the slab relaxes, so it may no longer be a piece of this crystal. So its figures are unreliable, and none is given as a value."], "on_the_method": {"known_error": "None applies, since it gives no value."}}, "run_times": {"this_property": ["The learned potential PET-OMat, first guess at the structure, which DFT may not use (12 atoms): 8 s on 4 vCPUs (AMD EPYC).", "The learned potential PET-OMat, screening and relaxations of candidate slabs, 3 runs (at most 112 atoms): from 23 s (1 face) to 4.7 min (14 faces) on 16 vCPUs (AMD EPYC), summing to 5.9 min.", "r²SCAN relaxation in a fixed cell, 4 runs (cell with vacuum): from 30 s (24 atoms, 40 k-points, 5 steps) to 2.3 min (36 atoms, 16 k-points, 7 steps) on 16 vCPUs, summing to 5.3 min.", "r²SCAN single point, 7 runs: from 29 s (12 atoms, 756 k-points) to 1.9 min (48 atoms, 36 k-points, cell with vacuum) on 16 vCPUs, summing to 7.4 min.", "Together these used 5.0 vCPU-hours.", "These runs were for 4 cuts of its faces together."]}}